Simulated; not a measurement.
{"formula": "Y4CoAg3", "space_group": "P4/mmm", "property": "optical response and colour of a metal", "method": {"name": "r²SCAN", "program": "dft", "known_error": "In our tests on 21 metals, its reflectance near 633 nm missed the measured one by 4 percentage points in the median, but by 19 to 28 in copper, TiN and AuAl₂, and in an earlier test by 38 in VN."}, "notes": ["The spectrum is that of independent particles, without local fields or spin–orbit coupling. The free electrons' damping isn't calculated, but taken as 0.1 eV. The transitions between bands are smeared by 0.1 eV, and their lifetimes, which would smooth peaks and dips, are left out.", "A reflectance is a flat surface's at normal incidence, and the colour is that of its mirror reflection in daylight. They and ε are means over polarisations. The film is free-standing and has that mean ε, and the sunlight is AM1.5G. The sphere is far smaller than the wavelength, and a value for a range is a mean over photon energy.", "r²SCAN puts the filled d bands of Ag too high, so any transitions from them begin too low, in a true metal by some tenths of an eV. These are the figures of the magnetic order that is given, and can change much with that order. The plasma energy and colour can be far off if the moments are false.", "The lowest plasmon is taken as the first energy at which ε₁ rises through zero with an ε₂ under 2, or under 5 if that zero is sharp. The strongest peak of energy loss can lie far higher. Over 8 eV ε₁ often grazes zero, so the plasmon can be many eV wide, and another zero could have counted. Its energy hasn't been tested against measurement.", "The remaining notes are on the crystal's structure and ground state.", "r²SCAN puts the magnetic metals Cr, Fe and Co too low in energy beside many of their compounds, so one that has been made can seem unstable, most of all where that element is among its competing phases.", "r²SCAN can give a metal moments that are too large, or that the real one lacks, and can choose the wrong order."], "caution": "The crystal's structure or ground state is in some doubt; see the notes after the results.", "structure": {"cell": {"a": 3.551, "c": 14.456}, "sites": [["Y", "2g", 0, 0, 0.1127], ["Y", "2g", 0, 0, 0.3722], ["Co", "1c", 0.5, 0.5, 0], ["Ag", "1d", 0.5, 0.5, 0.5], ["Ag", "2h", 0.5, 0.5, 0.2434]], "relaxed_in": "r²SCAN", "starting_structure": "a calculated one from the Alexandria database"}, "values": {"unscreened_plasma_energy_of_free_electrons_eV": 4.56, "least_unscreened_plasma_energy_over_polarisations_eV": 4.19, "polarisation_of_plasmon_and_onset": "across c", "lowest_plasmon_eV": 11.77, "interband_onset_eV": null, "reflectance_percent": {"450 nm": 39, "550 nm": 40, "633 nm": 43, "650 nm": 44}, "permittivity_at_633_nm": {"ε1": -1.3, "ε2": 8.1}, "interband_ε2": {"0.5 eV": 58, "0.75 eV": 41, "1 eV": 19, "1.25 eV": 12, "1.5 eV": 8.3, "2 eV": 8.0, "3 eV": 8.3, "5 eV": 6.5}, "plasmonic_quality_−ε1/ε2_at_633_nm": 0.16, "colour_CIELAB": {"L*": 69, "a*": 3, "b*": 3, "C*": 4}, "sunlight_absorbed_by_an_opaque_piece_percent": 43, "daylight_through_a_10_nm_film_percent": 46, "width_of_hyperbolic_range_eV": 0.0, "absorption_of_a_small_sphere_in_water_um2_per_um3": {"400 to 700 nm": 26, "700 to 1350 nm": 9.6}, "mean_interband_ε2_from_800_to_2500_nm": 26}, "ground_state": {"method": "r²SCAN", "program": "dft", "energy_above_hull_meV_per_atom": 5, "magnetic_order": "ferromagnetic", "kind_of_order_is_decided_in_this_method": false}, "notes_on_the_results": {"notes": ["The free electrons' plasma energy is 4.56 eV (4.7 across c and 4.2 along c). The plasmon is given for light polarised across c, where the crystal conducts best. That polarisation's ε₁ first rises through zero at 2.18 eV, but with an ε₂ of 8.3 that is too damped to count as a plasmon. The lowest zero that is sharp, or has little loss, is the plasmon at 11.77 eV.", "For light polarised across c, the ε₂ of the transitions between bands is already over 1 at 0.3 eV, the lowest energy that is looked at, so no onset is given. A clear window, in which it stays under 1 just above the plasmon, is looked for only where the plasmon lies under 5 eV.", "At 633 nm, depending on the polarisation, it reflects 44% across c and 40% along c, a contrast of 4 points.", "The absorption of a small sphere of it in water has no strong, clear peak between 0.5 and 5 eV, but rises to 69 μm² per μm³ by 5 eV. The sphere's plasmon needs ε₁ near −3.5 and a small ε₂.", "From 2.18 eV to 2.51 eV, ε₁ is negative for one polarisation and positive for another, and that is the widest of several such stretches. But to count as hyperbolic it has to be larger in size than ε₂ in both, and no such range is 0.05 eV wide. Within that stretch it comes nearest at 2.38 eV, where ε is 1.2 + 8.3i across c and −1.1 + 7.5i along c.", "The remaining notes are on the crystal's structure and ground state.", "The magnetic order is undecided, since the lowest states are too close to rank with confidence."]}, "run_times": {"this_property": ["r²SCAN single point with independent-particle optics (8 atoms, 484 k-points, 242-point k-mesh for the optics, 140 bands, k·p interpolation between the k-points, spin-polarised): 2.2 min on 4 vCPUs (AMD EPYC)."]}}